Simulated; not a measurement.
{"formula": "Sr5V3O13", "space_group": "P6_3/m", "property": "thermal expansion", "method": {"name": "the quasi-harmonic approximation to first order (Grüneisen's relation), by finite displacements in r²SCAN", "program": "The DFT code for the forces and stresses, with our own scripts for the phonons and their sums", "known_error": "In our test of r²SCAN on 31 insulators without moments, mostly simple and all bonded in three dimensions, the mean coefficient near 300 K was typically 9% from the measured one, and nine in ten were within 20%, while the seven whose axes were compared, all uniaxial, were typically 1 × 10⁻⁶/K off along an axis and 4 at worst, which a crystal that expands more may exceed."}, "notes": ["The phonons are frozen waves at 2 special wavevectors, in supercells of up to 84 atoms, with the crystal pulled and pushed by up to 0.8%.", "The modes and the stiffness are kept as at 0 K, so above 300 K a real crystal's coefficient usually rises further than these do.", "The full quasi-harmonic approximation, which lets the crystal soften as it swells, tends to overshoot in insulators. Here the full approximation takes each frequency as a straight line in the strain. In our test on seven cubic crystals, a fifth to a third of its rise over the first-order value came from that simplification.", "The listed modes are at the volume of 0 K, and their Grüneisen parameters are for pressure from all sides. A single mode's is less sure than a group's, above all at a low frequency.", "Left out are defects, melting and other changes of phase, and any anharmonicity beyond the modes' shift with strain.", "The spins are held in their order of 0 K at every temperature, so the change of volume as that order is lost, as in Invar, is left out too, as is their heat capacity.", "Heat's excitation of an ion's low-lying d or f levels isn't calculated, so where such levels are unequally filled the axes can be far off.", "A mean coefficient is over the directions, and at one temperature unless a range is named. The bulk moduli are Reuss's bound. Those at 0 and 300 K are the static lattice's at those temperatures' volumes, so they have only the softening that comes from swelling. The modes are grouped by frequency, and their Grüneisen parameters are weighted by heat capacity. Those, the thermal pressures and any compliances are at the volume of 0 K with zero-point motion, and the mean coefficient is the thermal pressure over three times the modulus there.", "The remaining notes are on the crystal's structure and ground state.", "Where the moments lie on non-metals, the gap in r²SCAN can be far narrower than a hybrid functional's.", "r²SCAN can choose the wrong magnetic order, or give one to a crystal that really has none."], "caution": "Some of these results are doubtful; see the notes after them.", "structure": {"cell": {"a": 10.072, "c": 7.426}, "sites": [["Sr", "4f", "1/3", "2/3", 0.0014], ["Sr", "6h", 0.0097, 0.2561, 0.25], ["V", "6h", 0.3996, 0.3665, 0.25], ["O", "2a", 0, 0, 0.25], ["O", "6h", 0.1625, 0.6787, 0.25], ["O", "6h", 0.5327, 0.1292, 0.25], ["O", "12i", 0.094, 0.3433, 0.5669]], "relaxed_in": "r²SCAN", "starting_structure": "a calculated one from the Alexandria database"}, "values": {"mean_linear_expansion_at_300_K_1e-6_per_K": 11.4, "expansion_by_axis_at_300_K_1e-6_per_K": {"a": 13.8, "b": 13.8, "c": 6.6}, "thermal_pressure_by_axis_at_300_K_MPa_per_K": {"a": 2.4, "b": 2.4, "c": 2.4}, "compliances_at_0_K_per_TPa": {"S11 + S12": 8.55, "S13": -2.98, "S33": 8.89}, "mean_linear_expansion_by_temperature_1e-6_per_K": {"100 K": 6.8, "200 K": 10.2, "300 K": 11.4, "400 K": 12.0, "500 K": 12.4, "700 K": 12.7, "1000 K": 12.9, "1300 K": null}, "mean_linear_expansion_from_300_to_1000_K_1e-6_per_K": 12.5, "fully_quasi_harmonic_expansion_at_300_K_1e-6_per_K": 12.2, "mean_gruneisen_parameter_at_300_K": 1.17, "mean_frequency_by_third_of_the_modes_cm-1": {"lowest": 108, "middle": 254, "highest": 654}, "gruneisen_parameter_by_third_of_the_modes": {"lowest": 1.2, "middle": 1.5, "highest": 0.5}, "part_of_mean_expansion_by_third_of_the_modes_1e-6_per_K": {"lowest": 5.0, "middle": 5.5, "highest": 0.9}, "thermal_pressure_at_300_K_MPa_per_K": 2.4, "zero_point_swelling_percent_of_volume": 0.69, "volume_at_300_K_Å3_per_atom": 15.75, "density_at_300_K_g_per_cm3": 4.01, "static_bulk_modulus_GPa": 73, "bulk_modulus_at_0_K_GPa": 71, "bulk_modulus_at_300_K_GPa": 68, "heat_capacity_at_constant_pressure_at_300_K_J_per_K_mol_atoms": 19.7, "specific_heat_at_300_K_J_per_g_K": 0.518, "calculated_wavevectors": [{"at": "M", "percent_of_zone": 50.0, "modes_as_cm-1_and_gruneisen_parameter": [[33, -0.9], [45, -0.2], [47, 0.7], [53, 0.1], [54, 0.7], [61, 1.6], [64, -0.2], [66, 0.3], [77, 1.1], [77, 2.0], [83, 0.3], [83, 0.1], [85, 1.4], [88, 2.0], [89, 1.6], [89, 0.7], [91, 2.3], [93, 0.4], [98, 1.0], [100, 1.7], [103, 1.0], [107, 1.6], [108, 2.6], [110, 1.0], [121, -0.8], [122, 0.4], [122, 1.8], [122, 2.0], [124, 2.2], [129, 2.5], [131, 0.7], [134, 2.2], [135, 1.3], [138, 1.2], [147, 2.6], [148, 0.7], [149, 1.3], [152, 2.0], [156, 1.2], [159, 1.1], [164, 2.3], [167, 2.0], [168, 1.6], [169, 1.8], [171, 2.23], [174, 1.76], [177, 1.82], [182, 1.99], [182, 1.57], [183, 1.83], [184, 2.04], [186, 1.56], [186, 1.74], [195, 1.81], [196, 1.61], [197, 0.75], [204, 1.9], [210, 1.69], [216, 0.98], [217, 1.44], [224, 1.55], [232, 2.09], [233, 1.33], [235, 2.07], [240, 2.12], [241, 2.12], [246, 2.14], [247, 2.1], [296, 2.58], [297, 2.57], [299, 2.42], [313, 2.14], [335, 0.59], [338, 0.61], [342, 0.57], [345, 0.47], [345, 0.69], [348, 0.68], [355, 0.55], [355, 0.36], [357, 0.68], [358, 0.48], [362, 0.27], [362, 0.83], [363, 0.29], [364, 0.34], [375, 0.53], [385, 0.48], [386, 0.33], [389, 0.36], [390, 0.41], [391, 0.36], [398, 0.67], [399, 0.44], [399, 0.54], [400, 0.42], [405, 0.65], [409, 0.54], [417, 0.49], [430, 0.54], [439, 0.52], [439, 0.54], [797, 0.46], [806, 0.49], [809, 0.45], [814, 0.47], [818, 0.53], [819, 0.52], [821, 0.42], [824, 0.41], [828, 0.41], [829, 0.48], [840, 0.4], [841, 0.47], [845, 0.4], [853, 0.41], [853, 0.47], [861, 0.44], [864, 0.42], [867, 0.41], [868, 0.4], [869, 0.4], [870, 0.41], [893, 0.4], [896, 0.41], [907, 0.43]]}, {"at": "L", "percent_of_zone": 50.0, "modes_as_cm-1_and_gruneisen_parameter": [[55, -1.1], [55, -1.1], [60, 0.6], [60, 0.6], [66, 0.4], [66, 0.4], [73, 2.2], [73, 2.2], [76, 1.4], [76, 1.4], [84, 1.1], [84, 1.1], [85, 1.7], [85, 1.7], [94, 0.6], [94, 0.6], [99, 1.2], [99, 1.2], [104, 0.9], [104, 0.9], [112, 2.7], [112, 2.7], [115, 1.4], [115, 1.4], [117, 1.4], [117, 1.4], [132, 1.6], [132, 1.6], [138, 1.9], [138, 1.9], [140, 1.8], [140, 1.8], [144, 1.4], [144, 1.4], [149, 1.6], [149, 1.6], [152, 2.1], [152, 2.1], [155, 1.6], [155, 1.6], [157, 1.7], [157, 1.7], [162, 1.2], [162, 1.2], [171, 1.94], [171, 1.94], [175, 2.03], [175, 2.03], [178, 1.61], [178, 1.61], [185, 1.58], [185, 1.58], [189, 1.34], [189, 1.34], [191, 1.78], [191, 1.78], [207, 1.27], [207, 1.27], [214, 1.5], [214, 1.5], [219, 1.6], [219, 1.6], [238, 1.89], [238, 1.89], [242, 1.85], [242, 1.85], [245, 1.88], [245, 1.88], [298, 2.49], [298, 2.49], [300, 2.47], [300, 2.47], [340, 0.6], [340, 0.6], [348, 0.46], [348, 0.46], [350, 0.48], [350, 0.48], [353, 0.61], [353, 0.61], [357, 0.51], [357, 0.51], [362, 0.65], [362, 0.65], [373, 0.42], [373, 0.42], [380, 0.39], [380, 0.39], [385, 0.58], [385, 0.58], [386, 0.38], [386, 0.38], [395, 0.36], [395, 0.36], [409, 0.57], [409, 0.57], [413, 0.49], [413, 0.49], [416, 0.51], [416, 0.51], [420, 0.64], [420, 0.64], [798, 0.46], [798, 0.46], [806, 0.45], [806, 0.45], [814, 0.5], [814, 0.5], [825, 0.47], [825, 0.47], [829, 0.47], [829, 0.47], [840, 0.45], [840, 0.45], [859, 0.4], [859, 0.4], [862, 0.42], [862, 0.42], [865, 0.4], [865, 0.4], [873, 0.42], [873, 0.42], [884, 0.43], [884, 0.43], [897, 0.4], [897, 0.4]]}]}, "ground_state": {"method": "r²SCAN", "program": "dft", "energy_above_hull_meV_per_atom": 20, "magnetic_order": "antiferromagnetic"}, "notes_on_the_results": {"notes": ["As a check, a set that samples the zone more coarsely (one special wavevector, in a supercell of 84 atoms) gives a mean coefficient of 11.6 × 10⁻⁶/K and a mean Grüneisen parameter of 1.19, both at 300 K. Along an axis the two sets' coefficients differ by up to 1.0 × 10⁻⁶/K. Both sets were chosen from the lattice alone, since none of the learned potentials could guide the choice.", "By 1300 K its length along an axis has changed by over 1.7%, beyond which this first-order theory isn't trusted. At face value, and if the crystal stays solid, its mean coefficient is 13.0 × 10⁻⁶/K at 1300 K, which isn't counted as a result.", "In the coarser set of wavevectors, the Grüneisen parameters of the groups of modes differ by up to 0.05, and their mean frequencies by up to 2%.", "Modes with a negative Grüneisen parameter cancel 2% of what the rest adds to the mean coefficient. In the coarser set that share is 4%.", "In DFT the crystal has no imaginary mode at the wavevectors that were calculated for these numbers, at the volume that it has at rest. But in the learned potential PET-OMat, which relaxes the structure in place of DFT, the crystal has an imaginary mode of 61i cm⁻¹ at rest or under a slight strain. None of the distortions that DFT tried, which a separate search in learned potentials chose and which were frozen in with nothing relaxed, lowers its energy by as much as 0.3 meV per atom. If it has a very soft mode after all, so few wavevectors miss what that adds.", "A separate calculation of its harmonic spectrum, by frozen waves, found no imaginary mode at its own wavevectors."]}, "run_times": {"this_property": ["The learned potential PET-OMat, relaxation, and quasi-harmonic phonons in supercells (42-atom unit cell): 3.5 min on 16 vCPUs (AMD EPYC).", "The learned potential PET-OMat, search for soft phonons and shears in small supercells, with nothing relaxed (42-atom unit cell, 4 irreducible q-points): 2.0 min on 4 vCPUs (AMD EPYC).", "The learned potential PET-MAD, search for soft phonons and shears in small supercells, with nothing relaxed (42-atom unit cell, 4 irreducible q-points): 2.7 min on 4 vCPUs (AMD EPYC).", "r²SCAN single point, 366 runs (spin-polarised): from 23 s (42 atoms, 45 k-points) to 11 min (84 atoms, 3×3×3 k-mesh) on 16 vCPUs, summing to 31 h.", "Together these used 492 vCPU-hours."]}}